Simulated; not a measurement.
{"formula": "AgAlSe2", "space_group": "I-42d", "property": "the gap in a hybrid made for molecules, with unscreened exchange at long range", "method": {"name": "a long-range corrected hybrid, starting from the crystal as relaxed in r²SCAN", "program": "dft", "settings": {"hybrid": "CAM-B3LYP"}, "run_in": "CAM-B3LYP", "as_run": ["The DFT code calculated the crystal as relaxed in r²SCAN, with no atom moved, in CAM-B3LYP, which has 19% exact exchange at short range and 65% at long range, with parameters fitted to molecules."], "in_general": "CAM-B3LYP (Yanai et al., 2004) and LC-ωPBE (Vydrov and Scuseria, 2006) lack a crystal's screening. Spin–orbit coupling and zero-point motion are left out. Allowing for those, in our tests CAM-B3LYP's gaps were 1 to 3 eV too wide in semiconductors and main-group oxides, and LC-ωPBE's 4 to 5, reaching 5 and 7 with partly filled d shells. CAM-B3LYP was within about 1 eV in alkali halides and alkaline-earth fluorides. The DFT code gives the levels and the moments. Our own scripts find the band edges, taking levels between the k-mesh's points from a like hybrid of shorter range."}, "notes": ["The DFT code calculated the crystal as relaxed in r²SCAN, with no atom moved, in CAM-B3LYP, which has 19% exact exchange at short range and 65% at long range, with parameters fitted to molecules."], "structure": {"cell": {"a": 6, "c": 10.939}, "sites": [["Ag", "4a", 0, 0, 0], ["Al", "4b", 0, 0, 0.5], ["Se", "8d", 0.2876, 0.25, 0.125]], "relaxed_in": "r²SCAN", "starting_structure": "a measured one from the Crystallography Open Database"}, "values": {"band_gap_by_CAM-B3LYP_in_eV": 4.94}, "notes_on_the_results": {"notes": ["Band gap (CAM-B3LYP): 4.94 eV, direct, at Γ. r²SCAN's own gap is 1.79 eV, and direct."]}, "run_times": {"this_calculation": ["CAM-B3LYP single point (8 atoms, 75 k-points): 24 s on 16 vCPUs (AMD EPYC).", "The DFT code, double-range-separated hybrid single point with band energies (8 atoms, 75 k-points, bands at 4 k-points): 38 s on 16 vCPUs (AMD EPYC).", "Together these used 17 vCPU-minutes."]}}